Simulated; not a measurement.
{"formula": "Sr8PtSi2O14", "space_group": "C2", "property": "Bader charges", "method": {"name": "r²SCAN, with Bader's analysis of the density", "program": "our DFT code", "known_error": "In our tests on over 100 crystals, our DFT code's and VASP's mean charges of an element differed by 0.01 e in the median, and by about 0.3 e at most, in perchlorates, where our DFT code's match a calculation with all the electrons."}, "notes": ["Sites are numbered by element in the order of the structure's list, and are given only where an element's atoms differ by 0.05 e or more.", "A Bader charge is not an oxidation state: in a salt it's usually smaller, and in an alloy it also counts how the atoms share the space.", "Our own script averages the atoms' charges, and gives any maximum of the density on a bond between two like atoms of a non-metal or metalloid to those atoms.", "The values leave out spin–orbit coupling.", "The remaining notes are on the crystal's structure and ground state.", "In our tests on compounds of Rh, Ir, Pd, Pt or Au with oxygen or a halogen, the gap in r²SCAN was typically 30 to 50% narrower than HSE06's, which may itself be too wide."], "values": {"mean_charges_e": {"Sr": 1.61, "Pt": 1.44, "Si": 3.28, "O": -1.49}, "charges_of_unlike_sites_e": {"O1": -1.28, "O2": -1.28, "O3": -1.28, "O4": -1.65, "O5": -1.65, "O6": -1.64, "O7": -1.65}, "mean_basin_volumes_Å3": {"Sr": 16.6, "Pt": 12.2, "Si": 2.7, "O": 15.3}}, "structure": {"cell": {"a": 18.93, "b": 5.729, "c": 7.183, "beta": 110.54}, "sites": [["Sr", "4c", 0.0225, 0, 0.8007], ["Sr", "4c", 0.0924, 0.4808, 0.4596], ["Sr", "4c", 0.167, 0.5014, 0.9956], ["Sr", "4c", 0.1852, 0.9958, 0.292], ["Pt", "2a", 0, 0.5003, 0], ["Si", "4c", 0.1712, 0.9787, 0.7063], ["O", "4c", 0.0383, 0.5033, 0.7598], ["O", "4c", 0.0802, 0.261, 0.1414], ["O", "4c", 0.0799, 0.7381, 0.1406], ["O", "4c", 0.0874, 0.0205, 0.541], ["O", "4c", 0.1737, 0.0283, 0.9315], ["O", "4c", 0.1974, 0.7086, 0.6965], ["O", "4c", 0.2302, 0.1551, 0.6565]], "relaxed_in": "r²SCAN", "starting_structure": "a calculated one from the Materials Project"}, "ground_state": {"method": "r²SCAN", "program": "our DFT code", "energy_above_hull_meV_per_atom": 3, "magnetic_order": "none"}, "run_times": {"this_property": ["Our DFT code, r²SCAN single point with Bader charges (25 atoms, 120 k-points): 26 s on 16 vCPUs (AMD EPYC)."]}}